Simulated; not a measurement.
{"formula": "NiMnO2F2", "space_group": "P2/c", "property": "lattice thermal conductivity", "of": {"temperature_K": 600}, "method": {"name": "the phonons' Boltzmann equation with three-phonon, four-phonon and isotope scattering but none by spins, and wave-like tunnelling between branches, on forces from r²SCAN+U", "program": "The DFT code, phono3py 4.13 and FourPhonon 1.3, with our own scripts for the force constants", "known_error": "In our test of r²SCAN near 300 K on 44 crystals that are bonded in three dimensions, it lay typically 13% above single crystals' measured values and 50% above polycrystals', and one in ten was off by a factor of 2. None of those was a metal or a magnet, or held hydrogen."}, "notes": ["The crystal is taken as perfectly ordered, and any mixing of its elements on one kind of site, as in a solid solution, would usually lower the conductivity, and greatly if their masses differ widely.", "The conductivity is a mean over directions, for the perfect lattice as it is at 0 K, whether or not that survives to this temperature.", "The force constants were fitted to the forces in 58 randomly displaced supercells, with Born charges found by perturbation theory with PBEsol+U, on the crystal as relaxed in that, with a U of 3.9 eV on Mn and 6.2 eV on Ni.", "The forces are those of the antiferromagnetic state that was calculated, at 0 K. Heat that the spins carry is left out, and so is their scattering of phonons. That scattering would lower the lattice's part, above all where the spins are disordered. In our test at 300 K, MnF₂, MnO and MnTe, and NiO and Fe₂O₃ with a U, came out at 0.7 to 1.4 times their measured conductivities, but Cr₂O₃ at 3.4 times.", "The strongest bonds set the cubic forces' share, which says little of a loosely held atom.", "The carriers' medians are weighted by the heat that each mode carries, and that of the free path needn't be the product of the other two. These medians follow whichever modes still carry the heat, so more scattering can raise them.", "Branches are counted from the lowest at each wavevector.", "The phonons' mesh has 729 wavevectors, and a listed mode's share of the heat is that of all its equivalent wavevectors together. The modes nearest Γ also stand for the longer waves that the mesh misses, so their shares, and those of the lowest frequencies, depend on the mesh.", "Tunnelling between branches is in the conductivity, and is left out of the shares of the heat and of the medians.", "The heat capacity and the diffusivity too are the vibrations' alone.", "Wavevectors q are in the reciprocal axes of the conventional cell.", "The remaining notes are on the crystal's structure and ground state.", "In our tests on oxides, the gap in r²SCAN with a U missed measured ones by 0.5 eV on average, and was about as often too wide as too narrow.", "r²SCAN+U can choose the wrong magnetic order, or give one to a crystal that really has none."], "values": {"conductivity_W_per_m_K": 7.2, "conductivity_by_axis_W_per_m_K": {"a": 6.1, "b": 6.4, "c": 9.0}, "isotopically_pure_conductivity_W_per_m_K": 7.2, "conductivity_in_100_nm_grains_W_per_m_K": 5.6, "conductivity_by_axis_within_one_100_nm_grain_W_per_m_K": {"a": 4.7, "b": 5.1, "c": 7.0}, "frequency_below_which_heat_is_carried_in_100_nm_grains_cm-1": {"50%": 118, "90%": 289}, "percent_of_heat_by_the_lowest_three_branches_in_100_nm_grains": 68, "lattice_thermal_diffusivity_mm2_per_s": 1.9, "isochoric_heat_capacity_MJ_per_m3_K": 3.8, "heat_carriers": {"median_free_path_nm": 16, "median_speed_km_per_s": 3.6, "median_lifetime_ps": 4.0, "percent_of_heat_capacity_that_carries_half_the_heat": 1.3}, "frequency_below_which_heat_is_carried_cm-1": {"50%": 100, "90%": 259}, "percent_of_heat_by_frequency_cm-1": {"0 to 50": 17, "50 to 100": 33, "100 to 150": 23, "150 to 200": 11, "200 to 250": 5, "250 to 300": 3, "300 to 350": 2, "350 to 400": 1, "over 400": 5}, "percent_of_heat_by_branch": {"1": 32, "2": 18, "3": 25, "4": 3, "5": 3, "6": 2, "7 to 36": 17}, "modes_that_carry_the_most_heat": [{"branch": 3, "at": "q = (0, 0, 1/9)", "equivalent_wavevectors": 2, "frequency_cm-1": 58, "speed_km_per_s": 7.6, "lifetime_ps": 21, "percent_of_heat": 3.1}, {"branch": 3, "at": "q = (1/9, 0, 0)", "equivalent_wavevectors": 2, "frequency_cm-1": 52, "speed_km_per_s": 6.1, "lifetime_ps": 22, "percent_of_heat": 2.4}, {"branch": 3, "at": "q = (0, 1/9, 1/9)", "equivalent_wavevectors": 4, "frequency_cm-1": 73, "speed_km_per_s": 7.1, "lifetime_ps": 9.9, "percent_of_heat": 2.1}, {"branch": 1, "at": "q = (0, 1/9, 1/9)", "equivalent_wavevectors": 4, "frequency_cm-1": 42, "speed_km_per_s": 4.2, "lifetime_ps": 25, "percent_of_heat": 1.9}, {"branch": 1, "at": "q = (1/9, 1/9, 0)", "equivalent_wavevectors": 4, "frequency_cm-1": 34, "speed_km_per_s": 3.2, "lifetime_ps": 40, "percent_of_heat": 1.8}, {"branch": 3, "at": "q = (0, 1/9, 0)", "equivalent_wavevectors": 2, "frequency_cm-1": 47, "speed_km_per_s": 6.9, "lifetime_ps": 16, "percent_of_heat": 1.6}, {"branch": 1, "at": "q = (0, 1/9, 0)", "equivalent_wavevectors": 2, "frequency_cm-1": 25, "speed_km_per_s": 3.7, "lifetime_ps": 52, "percent_of_heat": 1.6}, {"branch": 1, "at": "q = (0, 0, 1/9)", "equivalent_wavevectors": 2, "frequency_cm-1": 28, "speed_km_per_s": 3.8, "lifetime_ps": 38, "percent_of_heat": 1.4}], "heat_capacity_weighted_anharmonic_linewidth_percent_of_frequency": 2.1, "cubic_forces_at_classical_thermal_displacements_percent_of_harmonic": 21, "four_phonon_percent_of_heat_carrying_phonons_scattering": 9, "tunnelling_percent_of_conductivity": 7}, "structure": {"cell": {"a": 4.48, "b": 5.483, "c": 4.939, "beta": 89.86}, "sites": [["Ni", "2e", 0, 0.1668, 0.25], ["Mn", "2f", 0.5, 0.6163, 0.25], ["O", "4g", 0.2779, 0.3928, 0.4291], ["F", "4g", 0.2432, 0.1228, 0.9018]], "relaxed_in": "r²SCAN+U (U = 2.4 eV on Ni and 1.7 eV on Mn)", "starting_structure": "a calculated one, made by putting other elements into a structure from the Materials Project or the Crystallography Open Database and relaxing it with the learned potential PET-OMat"}, "ground_state": {"method": "r²SCAN+U", "program": "dft", "energy_above_hull_meV_per_atom": 42, "magnetic_order": "antiferromagnetic"}, "notes_on_the_results": {"notes": ["The conductivity would be 11% higher without four-phonon scattering, and unchanged in the relaxation-time approximation.", "Our own correction for the longest sound waves, which phono3py's mesh samples poorly, gives 11% of the conductivity.", "The grains' walls are taken to scatter every phonon. The conductivity in grains includes 0.48 W/(m K) of tunnelling, which was calculated again with the walls' scattering added to the modes' widths. The values by axis within one grain include tunnelling.", "Tunnelling isn't calculated again for the mean values without four-phonon scattering and with one isotope of each element, but is held at 0.48 W/(m K).", "By the fitted force constants, the lowest optical mode at Γ is 161 cm⁻¹, with 55% of its kinetic energy on F, 20% on O and 18% on Ni; and the lowest mode of the waves that double the cell, at q = (0, 1/2, 0), is 94 cm⁻¹, with 44% of its kinetic energy on Mn, 30% on O and 17% on Ni. A mode can be low because its atoms are heavy, so these shares needn't show which atom is held most loosely.", "A separate calculation of its harmonic spectrum, by frozen waves, found no imaginary mode at its own wavevectors."]}, "run_times": {"this_property": ["Drawing of randomly displaced supercells: 2 s on 4 vCPUs (AMD EPYC).", "r²SCAN+U single point, 62 runs (spin-polarised): from 16 s (72 atoms, 4 k-points) to 87 s (120 atoms, 2×2×2 k-mesh) on 16 vCPUs, summing to 44 min.", "PBEsol+U single point (24 atoms, 48 k-points, spin-polarised): 15 s on 4 vCPUs (AMD EPYC).", "PBEsol+U single point (24 atoms, 168 k-points, spin-polarised): 15 s on 16 vCPUs (AMD EPYC).", "PBEsol+U relaxation (24 atoms, 48 k-points, spin-polarised, 6 steps): 14 s on 16 vCPUs (AMD EPYC).", "PBEsol+U single point with band energies, 3 runs (24 atoms, 168 k-points, spin-polarised): from 14 s (bands at 15 k-points) to 33 s (bands at 120 k-points) on 16 vCPUs, summing to 69 s.", "PBEsol+U DFPT permittivity and Born charges with their ground state (24 atoms, 60 k-points, further k-points of its own for the field's response, spin-polarised): 86 s on 16 vCPUs (AMD EPYC).", "phono3py and FourPhonon, phonon Boltzmann transport with three-phonon scattering and randomly sampled four-phonon processes, after a fit of force constants to given forces (12 atoms, 729 three-phonon q-points): 6.5 min on 16 vCPUs (AMD EPYC).", "Together these used 14 vCPU-hours."]}}